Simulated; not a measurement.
{"formula": "Cs2AgBiBr6", "space_group": "Fm-3m", "property": "the optical frequencies, with the atoms that move in each", "method": {"name": "lattice dynamics at Γ, starting from the crystal as relaxed in r²SCAN+rVV10", "program": "our DFT code", "run_in": "r²SCAN+rVV10", "as_run": ["Our DFT code calculated the vibrations at Γ from displacements in r²SCAN+rVV10, for the relaxed crystal."], "in_general": "The harmonic frequencies at the zone centre of the primitive cell are calculated in the ground state's own method and magnetic order, for a metal or an insulator. They leave out the longitudinal shift, anharmonicity and the rest of the zone, so they can't show that a crystal is stable. Against 15 or more crystals' measurements, r²SCAN's and HSE06's highest frequency was typically 2 or 3% off, more if soft. Our DFT code gives the force constants, or VASP the forces on displaced atoms, from which our own scripts take them. The scripts impose the crystal's symmetry and the acoustic sum rule, and find the modes."}, "notes": ["Our DFT code calculated the vibrations at Γ from displacements in r²SCAN+rVV10, for the relaxed crystal."], "caution": "Some of these results are doubtful; see the notes after them.", "values": {"lowest_optical_vibration_at_Γ_in_cm⁻¹": -15, "highest_vibration_at_Γ_without_the_longitudinal_shift_in_cm⁻¹": 182}, "structure": {"cell": {"a": 11.236}, "sites": [["Cs", "8c", 0.25, 0.25, 0.25], ["Ag", "4a", 0, 0, 0], ["Bi", "4b", 0.5, 0.5, 0.5], ["Br", "24e", 0.2472, 0, 0]], "relaxed_in": "r²SCAN+rVV10", "starting_structure": "a calculated one from the Materials Project"}, "notes_on_the_results": {"notes": ["Optical vibrations at Γ in cm⁻¹, each with the element that has the largest share of its kinetic energy: 15i (×3, 100% Br), 38 (×3, 99% Cs), 38 (×3, 69% Cs), 46 (×3, 100% Br), 55 (×3, 67% Br), 71 (×3, 99% Br), 103 (×3, 58% Ag), 141 (×2, 100% Br), 149 (×3, 73% Br), 182 (100% Br). In a polar crystal these are the transverse frequencies.", "The lowest frequency is too near zero to tell whether the crystal would distort, since for such a vibration a real one under 20 cm⁻¹ can't be told from an imaginary one.", "With an imaginary vibration, no element's frequency in step with its copies is given, nor the root mean square of all."], "on_the_method": {"caveats": ["The lowest frequency is too near zero to tell whether the crystal would distort, since for such a vibration a real one under 20 cm⁻¹ can't be told from an imaginary one."]}}, "run_times": {"this_calculation": ["Our DFT code, r²SCAN+rVV10 finite-difference Γ-point phonons with their ground state (10 atoms, 4×4×4 k-mesh): 1.9 min on 16 vCPUs (Intel Xeon)."]}}